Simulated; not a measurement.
{"formula": "TiPtGa", "space_group": "Cm", "property": "electric field gradients and quadrupole couplings", "method": {"name": "r²SCAN", "program": "dft", "known_error": "In our tests on 74 crystals, 83 quadrupole couplings of various elements lay typically 10% from the measured ones, and within 25% four times in five, though small ones can be far off."}, "notes": ["The gradients are for atoms at rest. Vzz is the tensor's principal value of largest size. A coupling is the size of eQVzz/h, for the isotope's tabulated quadrupole moment Q (Stone, IAEA, INDC(NDS)-0833, 2021). A site's number counts its element's sites in the structure's order.", "Spin–orbit coupling is left out, which can move the gradients at and beside Pt. In our tests it moved some heavy elements' by next to nothing, and Bi's in Bi₂Se₃ by over half.", "The remaining notes are on the crystal's structure and ground state.", "In an intermetallic compound, boride, carbide or silicide of a transition metal, the gap in r²SCAN can be too wide as well as too narrow."], "caution": "Some of these results are doubtful; see the notes after them.", "structure": {"cell": {"a": 7.459, "b": 4.39, "c": 7.166, "beta": 119.65}, "sites": [["Ti", "2a", 0, 0, 0], ["Ti", "2a", 0.0955, 0, 0.5068], ["Pt", "2a", 0.2926, 0, 0.9114], ["Pt", "2a", 0.3539, 0, 0.3571], ["Ga", "2a", 0.5608, 0, 0.7706], ["Ga", "2a", 0.6536, 0, 0.2804]], "relaxed_in": "r²SCAN", "starting_structure": "a calculated one from the Alexandria database"}, "values": {"sites": {"Ti1": {"Vzz_1e21_V_per_m2": 6.16, "asymmetry": 0.16, "isotope": "49Ti", "quadrupole_coupling_size_MHz": 36.8, "highest_NQR_line_MHz": 7.87}, "Ti2": {"Vzz_1e21_V_per_m2": -1.24, "asymmetry": 0.87, "isotope": "49Ti", "quadrupole_coupling_size_MHz": 7.41, "highest_NQR_line_MHz": 1.46}, "Pt1": {"Vzz_1e21_V_per_m2": null}, "Pt2": {"Vzz_1e21_V_per_m2": null}, "Ga1": {"Vzz_1e21_V_per_m2": 1.21, "asymmetry": 0.47, "Vzz_axis": "at 45° to its shortest bond (to Pt)", "isotope": "69Ga", "quadrupole_coupling_size_MHz": 5.0, "highest_NQR_line_MHz": 2.59}, "Ga2": {"Vzz_1e21_V_per_m2": 10.5, "asymmetry": 0.3, "Vzz_axis": "at 62° to its shortest bond (to Pt)", "isotope": "69Ga", "quadrupole_coupling_size_MHz": 43.4, "highest_NQR_line_MHz": 22.0}}}, "ground_state": {"method": "r²SCAN", "program": "dft", "energy_above_hull_meV_per_atom": 22, "magnetic_order": "none"}, "notes_on_the_results": {"notes": ["In 10²¹ V/m², Vzz comes out as +18.4 (asymmetry 0.61) at Pt1 and +17.4 (asymmetry 0.04) at Pt2. That isn't given as a value, since it's what is left of large parts that cancel, on which our codes have disagreed.", "By Löwdin's projections, Ga1's p orbital along the axis of Vzz holds 0.85 electrons, and the two across it 0.89 each on average; Ga2's p orbital along the axis of Vzz holds 0.69 electrons, and the two across it 0.95 each on average. These counts move charge from anions to cations, so they compare only between sites with like neighbours, and to about 0.03 electron. In our tests such counts followed large changes of a gradient, but not always those of about 10%.", "Where the asymmetry is near 1, Vzz's sign and axis say little.", "The remaining notes are on the crystal's structure and ground state.", "The crystal lies 22 meV per atom above another structure of this formula, one built by analogy with a form of HfPtGa, in space group P-62c."]}, "run_times": {"this_property": ["r²SCAN single point with electric field gradients (6 atoms, 360 k-points): 31 s on 4 vCPUs (Intel Xeon).", "r²SCAN single point (6 atoms, 360 k-points): 42 s on 4 vCPUs (Intel Xeon).", "Together these used 4.9 vCPU-minutes."]}}